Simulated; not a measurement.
{"formula": "Rb3Ce2AcS6", "space_group": "C2/m", "property": "effective masses", "method": {"name": "r²SCAN+rVV10 without spin–orbit coupling or phonons, as the bare bands' conductivity masses, averaged over each edge's carriers at 300 K", "program": "The DFT code and BoltzTraP2 26.3.1"}, "notes": ["A carrier's mass is the harmonic mean over directions.", "The distance to the next band is the least at one k-point, among the states within 0.1 eV of the edge.", "Spin–orbit coupling on its heavy atoms can change the masses markedly.", "The moments are held in their order, which a real crystal may have lost at 300 K. Another order, even of nearly the same energy, can halve or double a heavy mass.", "Values are capped at 50 mₑ. A heavier mass is only rough, and the interpolation's noise can make it far too light.", "Coordinates of k are in the reciprocal axes of the conventional cell.", "The remaining notes are on the crystal's structure and ground state.", "r²SCAN leaves the 4f electron of trivalent Ce at the Fermi level, which can make an insulator a metal. A partly filled 4f shell has several states in r²SCAN, and a calculation can end in one that is up to 0.1 eV per atom above the lowest.", "r²SCAN+rVV10 can choose the wrong magnetic order, or give one to a crystal that really has none."], "caution": "Some of these results are doubtful; see the notes after them.", "structure": {"cell": {"a": 7.461, "b": 12.923, "c": 8.005, "beta": 108.12}, "sites": [["Rb", "2a", 0, 0, 0], ["Rb", "4g", 0, 0.3342, 0], ["Ce", "4h", 0, 0.1668, 0.5], ["Ac", "2d", 0, 0.5, 0.5], ["S", "4i", 0.2237, 0, 0.7016], ["S", "8j", 0.2391, 0.3282, 0.7017]], "relaxed_in": "r²SCAN+rVV10", "starting_structure": "a calculated one from the Alexandria database"}, "values": {"electron_mass_mₑ": 5.7, "electron_masses_by_direction_mₑ": {"at 2° from [101]": 5.3, "at 3° from [10−1]": 6.0, "along b": 6.0}, "electron_density_of_states_mass_mₑ": 5.4, "effective_density_of_conduction_states_at_300_K_per_cm3": 3.1e+20, "conduction_bottom_at": "zone-boundary point k = (0, 1, 0)", "distance_to_the_next_conduction_band_of_its_spin_eV": 0.0, "hole_mass_mₑ": "over 50", "hole_masses_by_direction_mₑ": {"at 14° from [10−1]": "over 50", "across that direction": "over 50"}, "hole_density_of_states_mass_mₑ": 30, "effective_density_of_valence_states_at_300_K_per_cm3": 4.2e+21, "valence_top_at": "Γ", "distance_to_the_next_valence_band_of_its_spin_eV": 2.03}, "ground_state": {"method": "r²SCAN+rVV10", "program": "dft", "energy_above_hull_meV_per_atom": 4, "magnetic_order": "antiferromagnetic", "kind_of_order_is_decided_in_this_method": false}, "notes_on_the_results": {"notes": ["The valence band comes within 0.02 eV of its top at the zone-boundary point k = (0, 1, 0) too.", "Holes, whose edge lies at Γ: 1100 mₑ at 14° from [10−1] and 1700 across that direction, with a harmonic mean of 1400. Their band comes within 0.02 eV of that edge at the zone-boundary point k = (0, 1, 0), where the gap counts as direct. Their density-of-states mass, with all bands and valleys, is 30.3 mₑ. At the edge's own wavevector, the next band of its spin lies 2.03 eV lower. Among the states within 0.1 eV of the edge, that vertical distance is no smaller.", "The gap of these bands, 1.00 eV, is well under HSE06's, 3.17, so their edges may be other states than the real ones, or have other shapes.", "The conduction band may be cerium's 4f, which r²SCAN misplaces.", "The remaining notes are on the crystal's structure and ground state.", "The magnetic order is undecided, since the lowest states are too close to rank with confidence.", "The gap depends on the order: in r²SCAN+rVV10 and on the same k-points, another state, with a net moment of 2.0 μB per formula unit, has a gap that is 0.11 eV narrower.", "Beside the open 4f shell of trivalent Ce, the gap in r²SCAN+rVV10 usually opens at the 4f levels, and one of this size was typically a third of HSE06's in our tests."], "on_the_method": {"known_error": "We have no test on magnets or on bands as narrow as its electrons' and holes', whose masses depend strongly on the functional, and whose real carriers often hop as small polarons."}}, "run_times": {"this_property": ["r²SCAN+rVV10 single point with band energies, 5 runs (12 atoms, 5×5×5 k-mesh, spin-polarised): from 97 s to 4.5 min (both of those: bands at 320 k-points) on 16 vCPUs, summing to 14 min.", "BoltzTraP2, band interpolation and Boltzmann transport (12 atoms, 14 bands, 510 irreducible k-points): 7 s on 4 vCPUs (AMD EPYC).", "Together these used 3.7 vCPU-hours."]}}